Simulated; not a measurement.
{"formula": "V5RuGa2", "space_group": "P-4m2", "property": "magnetic moments under pressure", "method": {"name": "r²SCAN, from cells of slightly less and more volume with the shape and atoms relaxed, at 0 K", "program": "dft", "known_error": "In our tests of r²SCAN on three strongly magnetic metals, the net moment's fall with pressure was within 12% of the measured one in two of them, but three times too small in YFe₂, and in 29 crystals whose d ln m/d ln V was 1 or more, another meta-GGA found no magnetic order in half, and typically differed by a factor of two in the rest."}, "caution": "The crystal's structure or ground state is in some doubt; see the notes after the results.", "structure": {"cell": {"a": 4.712, "c": 4.793}, "sites": [["V", "1a", 0, 0, 0], ["V", "4k", 0.2511, 0.5, 0.2508], ["Ru", "1d", 0, 0, 0.5], ["Ga", "2g", 0, 0.5, 0.7555]], "relaxed_in": "r²SCAN", "starting_structure": "a guess, made by putting other elements into another crystal's structure, and relaxing or resizing it with learned potentials"}, "values": {"log_moment_slope_with_log_volume": null, "hydrostatic_bulk_modulus_GPa": 203}, "ground_state": {"method": "r²SCAN", "program": "dft", "energy_above_hull_meV_per_atom": 0, "magnetic_order": "ferromagnetic", "kind_of_order_is_decided_in_this_method": false}, "notes_on_the_results": {"notes": ["With 2% less and more volume (steps of 0.02 in ln V), and the shape and atoms relaxed, in the same magnetic order, the pressure changes by +4.24 and −3.89 GPa, which is a bulk modulus of 203 GPa. Each 1% of volume changes a by 0.35% and c by 0.30%.", "The moments are too weak for a slope, at 0.040 μB per atom. From the squeezed cell to the stretched one, the integral of the spin density's size is 0.030, 0.040 and 0.054 μB per atom.", "The remaining notes are on the crystal's structure and ground state.", "The magnetic order is undecided, since the lowest states are too close to rank with confidence. DFT often gives a metal weak moments that the real one lacks, so this one's may not be real."]}, "run_times": {"this_property": ["r²SCAN relaxation in a fixed cell, 5 runs (8 atoms, 864 k-points, spin-polarised): from 21 s (1 step) to 55 s (4 steps) on 16 vCPUs (AMD EPYC), summing to 3.1 min."]}}